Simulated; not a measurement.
{"formula": "Rb2BeTe2", "space_group": "Ibam", "property": "effective masses", "method": {"name": "r²SCAN+rVV10 without spin–orbit coupling or phonons, as the bare bands' conductivity masses, averaged over each edge's carriers at 300 K", "program": "The DFT code and BoltzTraP2 26.3.1", "known_error": "In our tests against HSE06 with spin–orbit coupling, r²SCAN's mean masses were 8% off for the electrons of 12 semiconductors and 13% off for the holes of nine, which were mostly too light."}, "notes": ["A carrier's mass is the harmonic mean over directions.", "The distance to the next band is the least at one k-point, among the states within 0.1 eV of the edge.", "Spin–orbit coupling on its heavy atoms can change the masses markedly.", "Coordinates of k are in the reciprocal axes of the conventional cell.", "The remaining notes are on the crystal's structure and ground state.", "The gap in r²SCAN+rVV10 is typically 20 to 30% too narrow, by our tests.", "With spin–orbit coupling a gap in r²SCAN+rVV10 is usually too narrow, so it needn't be nearer the real one than the gap without."], "structure": {"cell": {"a": 7.391, "b": 14.279, "c": 6.708}, "sites": [["Rb", "8j", 0.1736, 0.3561, 0], ["Be", "4a", 0, 0, 0.25], ["Te", "8j", 0.1727, 0.0969, 0]], "relaxed_in": "r²SCAN+rVV10", "starting_structure": "a calculated one, made by putting other elements into a structure from the Materials Project or the Crystallography Open Database and relaxing it with the learned potential PET-OMat"}, "values": {"electron_mass_mₑ": 0.66, "electron_masses_by_direction_mₑ": {"along c": 0.45, "along a": 0.67, "along b": 1.1}, "electron_density_of_states_mass_mₑ": 1.1, "effective_density_of_conduction_states_at_300_K_per_cm3": 2.9e+19, "conduction_bottom_at": "near k = (0, 1, 0.38)", "distance_to_the_next_conduction_band_eV": 0.33, "hole_mass_mₑ": 1.5, "hole_masses_by_direction_mₑ": {"along c": 0.82, "along b": 2.2, "along a": 3.2}, "hole_density_of_states_mass_mₑ": 1.9, "effective_density_of_valence_states_at_300_K_per_cm3": 6.5e+19, "valence_top_at": "zone-boundary point k = (0, 1, 0)", "distance_to_the_next_valence_band_eV": 0.07}, "ground_state": {"method": "r²SCAN+rVV10", "program": "dft", "energy_above_hull_meV_per_atom": 0, "magnetic_order": "none"}, "run_times": {"this_property": ["r²SCAN+rVV10 single point with band energies, 2 runs (10 atoms, 32 k-points): 9 s (bands at 1 k-point) and 14 s (bands at 32 k-points) on 4 vCPUs (AMD EPYC).", "r²SCAN+rVV10 single point with band energies, 5 runs (10 atoms, 32 k-points): from 11 s (bands at 254 k-points) to 22 s (bands at 320 k-points) on 16 vCPUs (AMD EPYC), summing to 75 s.", "BoltzTraP2, band interpolation and Boltzmann transport (10 atoms, 6 bands, 615 irreducible k-points): 14 s on 4 vCPUs (AMD EPYC).", "Together these used 22 vCPU-minutes."]}}